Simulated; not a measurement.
{"fragment": "H", "formula": "H", "covered_by": "H*, 8 in the cell, or 7.9 a nm²", "face": "Ru(0001)", "about": "Part of a network of reactions for the thermal atomic layer deposition of Ru on itself. The slab was cut from the crystal at rev-vdW-DF2's lattice (a = 2.711, c = 4.276 Å), and is 6.4 Å thick, with its lowest 50% of atoms held. In rev-vdW-DF2's tests of this slab with Cl, CO and an adatom, a finer k-mesh than the energies' moved an energy of adsorption by up to 0.01 eV (0.5%), a wider cell (where the site was the same) by 0.01 eV (0.6%), and more held layers by 0.07 eV (3.3%), where the percentages are of those energies' mean size.", "method": "Plane-wave PAW DFT in our DFT code. rev-vdW-DF2 made the structures and vibrations, from starts that learned potentials proposed, and r²SCAN+rVV10, optB88-vdW and RPBE are single points on those structures. optB88-vdW is close kin to rev-vdW-DF2, so their agreement shows little. RPBE has no dispersion, so it binds large fragments too weakly, to the slab and to each other. A star marks what is adsorbed. Energies are electronic, with no zero-point energy unless they say so. PET-MAD ran with D3 dispersion. The slab is Ru64, with its lowest 32 atoms held, in a cell of 1.02 nm² by 20 Å, with a dipole correction. Its k-mesh is 2×2 shifted for structures and 3×3 shifted for energies, which are extrapolated from a Gaussian smearing of 0.2 eV. Each energy had a search for lower electronic states. rev-vdW-DF2's also tested for a magnet, and the other methods have spin only where it found one. In a bond or a structure the slab's atoms are marked (s) and the layer's (l), and z is from the slab's highest atom under the layer alone. Atoms count as bonded within 1.22 times the sum of their covalent radii plus 0.1 Å, and hollows of different stacking aren't told apart. Wavenumbers are with the slab held still, so by the reduced mass the stretch of a bond to one of its atoms is too low, by up to about half where that atom is much the lighter. The layer is held still too, so the stretch of a heavy atom's bond to one of its light atoms can be several times too low. The layer's copies are spectators, and whatever the equation names is added to them. Every structure has that same count, which stay whole on the slab but are arranged anew, and its energy is taken against the layer alone, as its own search arranged it, which needn't be the lowest way. What is added can squeeze the spectators into the rest of a small cell, which can cost more than on a wide face at this coverage. Only a metal atom that is added, bare or in a complex, may bond to spectators, and not if one of its ligands is their like. Any other bond to one counts as another species, and so as another step. Whether such a layer would form, or last at a process's temperature, isn't tested here.", "the_layer_alone_in_rev-vdW-DF2": {"copies_by_their_bonds": {"H to 3 Ru": 8}}, "known_errors": ["Against 9 binding energies of H, O and small molecules on Ru, Rh and Ir, derived from measurements, the mean absolute error was 0.33 eV (29% of the mean size) in rev-vdW-DF2, 0.49 (43%) in r²SCAN+rVV10, 0.33 (29%) in optB88-vdW and 0.29 (25%) in RPBE. In rev-vdW-DF2, all of them were too strong. RPBE's error is mostly that of NH₃ and two alkanes, which it binds too weakly or not at all. In rev-vdW-DF2, 7 differences between them of over 0.2 eV (0.61 on average) were 25% off, and 100% had the right sign. So rev-vdW-DF2 missed our pass mark (0.2 eV and 25%, with differences under 50% off and 85% right in sign). Trends between faces are barely tested. No measured case had a halogen, a precursor or a large ligand, or was on Mo or a compound.", "That check is of clean faces. Among spectators only two values were checked, water's binding among O on Ru and CO's barrier to burning among O on Rh (with 0.44 of a layer, against the measured 0.5), and the mean absolute error was 0.18 eV (20% of the mean size) in rev-vdW-DF2, 0.33 (37%) in r²SCAN+rVV10, 0.18 (21%) in optB88-vdW and 0.27 (30%) in RPBE. These are too few for a pass.", "A lower arrangement may exist. A fragment that is no step's reactant has seldom had such a start.", "Of 161 random states and tops on covered faces, a search twice as long from another seed found one lower by over 0.1 eV for 29 (18%), by 1.12 eV at most, and only a higher one for 25. It found one for 1 of the 2 that had none.", "In 14 random cases with no spin in the narrower cells, VASP's r²SCAN+rVV10 gave the saddles' heights over their two ends within 0.008 eV of this program's on average (1.0% of their mean size), and 0.04 eV at worst."], "search": "The learned potential PET-MAD relaxed 56 starts, and then 48 changes to the lowest. Another learned potential relaxed the lowest again. DFT relaxed 5 of the proposed structures.", "reaction": "0.5 H2(g) → H*", "its_energy_eV": {"covered": {"rev-vdW-DF2": -0.59, "r²SCAN+rVV10": -0.7, "optB88-vdW": -0.53, "RPBE": -0.45, "range": "0.25 eV, 44% of their mean size (0.17 eV without RPBE)", "signs": "agree"}, "clean": {"rev-vdW-DF2": -0.62, "r²SCAN+rVV10": -0.73, "optB88-vdW": -0.56, "RPBE": -0.47}}, "rise_from_the_clean_face_eV": {"rev-vdW-DF2": 0.02, "r²SCAN+rVV10": 0.03, "optB88-vdW": 0.03, "RPBE": 0.02, "range": "0.01 eV, of values near zero (0.01 eV without RPBE)", "signs": "too near zero to tell"}, "in_rev-vdW-DF2": {"bonded": "H to 3 Ru", "bonded_on_the_clean_face": "H to 3 Ru", "bonds_to_the_slab_Å": {"H1–Ru(s)": [1.9, 1.91, 1.91]}, "bader_charge_e": -0.23, "work_function_eV": {"the_layer_alone": 5.29, "with_it": 5.29}, "wavenumbers_cm-1": "670 691 1109", "to_the_nearest_spectators_Å": ["H1–H(l) 3.11", "H1–H(l) 3.13", "H1–H(l) 3.15"], "structure_Å": "H1 0.00 0.00 1.07; Ru(s) -1.36 -0.76 -0.03; Ru(s) 1.33 -0.78 -0.03; Ru(s) 0.02 1.56 -0.04; H(l) 2.68 -1.57 1.03; H(l) 0.01 3.13 1.03; H(l) -2.74 -1.55 1.03"}, "run_times": ["a search for a fragment's layers with the learned potential PET-MAD (88 atoms): 776 s on 16 vCPUs (AMD EPYC).", "anneals by molecular dynamics, and relaxations with a learned potential, and not DFT (72 atoms): 95 s on one shared H100.", "relaxations with a learned potential, and not DFT, 2 runs (72 to 73 atoms): 1 s each on one shared H100.", "rev-vdW-DF2 relaxation of a slab in our DFT code, 9 runs (72 to 73 atoms): 25 to 36 s each on 16 vCPUs (AMD EPYC).", "rev-vdW-DF2 single point on a slab in our DFT code, with a search for lower electronic states, 4 runs (72 to 73 atoms): 12 to 173 s each on 16 vCPUs (AMD EPYC).", "a search for a fragment's poses with the learned potential PET-MAD (65 atoms): 41 s on 16 vCPUs (AMD EPYC).", "a search for a fragment's poses among spectators with the learned potential PET-MAD (73 atoms): 88 s on 16 vCPUs (AMD EPYC).", "r²SCAN+rVV10 single point on a slab in our DFT code, with a search for lower electronic states, 2 runs (72 to 73 atoms): 95 to 127 s each on 16 vCPUs (AMD EPYC).", "optB88-vdW single point on a slab in our DFT code, with a search for lower electronic states, 2 runs (72 to 73 atoms): 28 to 30 s each on 16 vCPUs (AMD EPYC).", "RPBE single point on a slab in our DFT code, with a search for lower electronic states, 2 runs (72 to 73 atoms): 26 to 42 s each on 16 vCPUs (AMD EPYC).", "rev-vdW-DF2 force constants of an adsorbate by finite differences in our DFT code (73 atoms): 52 s on 16 vCPUs (AMD EPYC)."]}